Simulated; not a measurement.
{"formula": "Ti6Pd5Sn", "space_group": "Cmmm", "property": "electric field gradients and quadrupole couplings", "method": {"name": "r²SCAN", "program": "our DFT code", "known_error": "In our tests on 74 crystals, none a known magnet or with a U, 83 quadrupole couplings lay typically 10% from the measured ones, but small ones can be far off, and in four salts with nearly degenerate d orbitals Fe's Mössbauer splittings were mostly 1.6 to 3 times too large."}, "notes": ["The gradients are for atoms at rest. Vzz is the tensor's principal value of largest size. A coupling is the size of eQVzz/h, for the isotope's tabulated quadrupole moment Q (Stone, IAEA, INDC(NDS)-0833, 2021). A site's number counts its element's sites in the structure's order.", "Spin–orbit coupling is left out, which can move the gradients at and beside Sn. In our tests it moved some heavy elements' by next to nothing, and Bi's in Bi₂Se₃ by over half.", "The gradients are those of the magnetic state, whose order, uneven filling of the orbitals or slight distortion can give a site a gradient or an asymmetry that the structure's symmetry forbids. Where it makes a site's atoms differ, the largest is given. An NQR line leaves out the hyperfine field of that order, which would split it.", "The remaining notes are on the crystal's structure and ground state.", "r²SCAN can give a metal moments that are too large, or that the real one lacks, and can choose the wrong order."], "caution": "Some of these results are doubtful; see the notes after them.", "structure": {"cell": {"a": 3.995, "b": 12.083, "c": 7.98}, "sites": [["Ti", "4k", 0, 0, 0.2337], ["Ti", "8n", 0, 0.3301, 0.2445], ["Pd", "2b", 0.5, 0, 0], ["Pd", "4i", 0, 0.1675, 0], ["Pd", "4j", 0, 0.1674, 0.5], ["Sn", "2c", 0.5, 0, 0.5]], "relaxed_in": "r²SCAN", "starting_structure": "a calculated one from the Alexandria database"}, "values": {"sites": {"Ti1": {"Vzz_1e21_V_per_m2": -1.27, "asymmetry": 0.81, "Vzz_axis": "along b", "isotope": "49Ti", "quadrupole_coupling_size_MHz": 7.56, "highest_NQR_line_MHz": 1.51}, "Ti2": {"Vzz_1e21_V_per_m2": 1.13, "asymmetry": 0.23, "Vzz_axis": "at 17° to its shortest bond (to Pd)", "isotope": "49Ti", "quadrupole_coupling_size_MHz": 6.74, "highest_NQR_line_MHz": 1.44}, "Pd1": {"Vzz_1e21_V_per_m2": -2.29, "asymmetry": 0.65, "isotope": "105Pd", "quadrupole_coupling_size_MHz": 36.6, "highest_NQR_line_MHz": 10.3}, "Pd2": {"Vzz_1e21_V_per_m2": -1.95, "asymmetry": 0.06, "isotope": "105Pd", "quadrupole_coupling_size_MHz": 31.2, "highest_NQR_line_MHz": 9.35}, "Pd3": {"Vzz_1e21_V_per_m2": -3.64, "asymmetry": 0.62, "isotope": "105Pd", "quadrupole_coupling_size_MHz": 58.1, "highest_NQR_line_MHz": 16.4}, "Sn": {"Vzz_1e21_V_per_m2": -13.0, "asymmetry": 0.06}}}, "ground_state": {"method": "r²SCAN", "program": "our DFT code", "energy_above_hull_meV_per_atom": 38, "magnetic_order": "antiferromagnetic", "kind_of_order_is_decided_in_this_method": false}, "notes_on_the_results": {"notes": ["The gradient at Pd1, Pd2 and Pd3 is what is left of large parts that cancel. In our repeats of gradients over 0.3 × 10²¹ V/m² that passed our other checks, our DFT code's and VASP's sizes differed by over a quarter at 3 of 36 sites of Pd and 12 of 55 of Pt.", "At Pd1, Pd2, Pd3 and Sn, a coarser mesh of k-points may change the gradient by up to a quarter, or by 0.04 × 10²¹ V/m² where it is small.", "Where the asymmetry is near 1, Vzz's sign and axis say little.", "The remaining notes are on the crystal's structure and ground state.", "The magnetic order is undecided, since the lowest states are too close to rank with confidence."]}, "run_times": {"this_property": ["Our DFT code, r²SCAN single point with electric field gradients, 2 runs (12 atoms, spin-polarised): 54 s (960 k-points) and 93 s (432 k-points) on 16 vCPUs."]}}